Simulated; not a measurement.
{"formula": "CaCl2", "space_group": "Pbcn", "property": "spin–orbit splittings at the band edges", "method": {"name": "r²SCAN with spin–orbit coupling", "program": "dft", "known_error": "In our tests on 11 semiconductors with no atom heavier than tellurium, r²SCAN's split-off energies were typically 5% under the measured ones (in Carrier and Wei, arXiv:cond-mat/0403409), while its gaps are usually too narrow, and its spin splittings have had only one test against measurement (Sakano et al., arXiv:1205.3005)."}, "notes": ["The bands, and so the gap, were made self-consistent with spin–orbit coupling, with no atom moved.", "The crystal has an inversion, which with time reversal keeps every level twofold, so no band's spins are split.", "Coordinates of k are in the reciprocal axes of the conventional cell.", "The remaining notes are on the crystal's structure and ground state.", "A real form can lie above another if it is made at high pressure or temperature. DFT can also misrank two forms, as r²SCAN puts rutile above anatase, and hcp Co above bcc.", "The gap of a halide in r²SCAN+rVV10 is typically 25 to 35% too narrow, by our tests."], "caution": "The crystal's structure or ground state is in some doubt; see the notes after the results.", "structure": {"cell": {"a": 6.232, "b": 7.613, "c": 6.883}, "sites": [["Ca", "4c", 0, 0.1523, 0.25], ["Cl", "8d", 0.2408, 0.107, 0.5772]], "relaxed_in": "r²SCAN+rVV10", "starting_structure": "a calculated one from the Materials Project"}, "values": {"r²SCAN_gap_without_the_coupling_eV": 6.18, "r²SCAN_gap_with_the_coupling_eV": 6.17, "valence_top_at": "Γ", "conduction_bottom_at": "near k = (0, 0, 0.46)", "valence_spin_splitting_meV": 0, "valence_spin_splitting_coefficient_α_eV_Å": 0, "conduction_spin_splitting_meV": 0, "conduction_spin_splitting_coefficient_α_eV_Å": 0}, "measured": ["Measured on CaCl2 (Pnnm): band gap 10.5 eV (single crystal, XPS and quantum yield)."], "ground_state": {"method": "r²SCAN+rVV10", "program": "dft", "energy_above_hull_meV_per_atom": 8, "magnetic_order": "none"}, "notes_on_the_results": {"notes": ["Without the coupling, neither edge is a threefold level that lies clear of the other bands, so no split-off energy is given.", "The remaining notes are on the crystal's structure and ground state.", "The crystal lies 8 meV per atom above another structure of this formula, one built by analogy in space group Pbca."]}, "run_times": {"this_property": ["r²SCAN single point, 2 runs (12 atoms): 7 s (36 k-points) and 10 s (120 k-points) on 4 vCPUs (AMD EPYC).", "r²SCAN single point with band energies (12 atoms, 36 k-points, bands at 56 k-points): 8 s on 16 vCPUs (AMD EPYC).", "r²SCAN single point with band energies, 2 runs (12 atoms, 36 k-points): 11 s (bands at 28 k-points) and 13 s (bands at 23 k-points) on 4 vCPUs (AMD EPYC).", "r²SCAN+SOC single point with band energies (12 atoms, 36 k-points, with a search for the band edges over many further k-points): 9 s on 16 vCPUs (AMD EPYC).", "Together these used 7.3 vCPU-minutes."]}}